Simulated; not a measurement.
{"formula": "MoSe4Cl", "space_group": "P-1", "property": "refractive index and optical absorption", "method": {"name": "r²SCAN+rVV10 by independent particles, moved to HSE06's gap, without excitons, local fields, phonons or spin–orbit coupling", "program": "dft", "known_error": "In our tests on 54 crystals with direct gaps over 1.2 eV, it missed the refractive index measured below the gap by 3% on average, while Abbe numbers were about a quarter too high, and absorption near the edge was often only half the measured."}, "notes": ["Local fields would lower the index and the absorption most for light polarised perpendicular to its chains.", "The onsets share the error of HSE06's gap. We have no test on such crystals, and in our tests on other compounds of early transition metals HSE06 was usually wider than the measured gap, mostly an edge of absorption, by 0.4 to 1.0 eV.", "Coordinates of k are in the reciprocal axes of the conventional cell.", "The remaining notes are on the crystal's structure and ground state.", "The gap in r²SCAN+rVV10 is typically 20 to 30% too narrow, by our tests."], "structure": {"cell": {"a": 6.385, "b": 7.453, "c": 8.005, "alpha": 56.06, "beta": 66.56, "gamma": 76.22}, "sites": [["Mo", "2i", 0.2205, 0.0012, 0], ["Se", "2i", 0.0198, 0.6595, 0.1537], ["Se", "2i", 0.1303, 0.131, 0.6671], ["Se", "2i", 0.3933, 0.2042, 0.104], ["Se", "2i", 0.4567, 0.7113, 0.2457], ["Cl", "2i", 0.2566, 0.8087, 0.6084]], "relaxed_in": "r²SCAN+rVV10", "starting_structure": "a calculated one from the Open Quantum Materials Database"}, "values": {"refractive_index_at_long_wavelengths": 2.99, "electronic_permittivity": 8.92, "refractive_index_at_589_nm": 3.49, "refractive_index_at_589_nm_by_polarisation": {"at 61° from c": 3.03, "at 10° from a": 3.62, "at 35° from b": 3.78}, "birefringence_at_long_wavelengths": 0.455, "birefringence_at_589_nm": 0.745, "abbe_number": null, "onset_of_direct_absorption_at_1_per_μm_eV": 2.2, "onset_above_band_gap_eV": 0.4, "onset_of_direct_absorption_at_10_per_μm_eV": 2.51, "direct_absorption_at_589_nm_per_μm": 0, "efficiency_of_an_ideal_solar_cell_0.5_μm_thick_by_direct_absorption_percent": 14.6}, "ground_state": {"method": "r²SCAN+rVV10", "program": "dft", "energy_above_hull_meV_per_atom": 18, "magnetic_order": "none"}, "notes_on_the_results": {"notes": ["Every transition is moved up by 0.53 eV, which makes the least direct gap 2.13 eV, as in HSE06. The band gap in HSE06 is 1.80 eV, and without phonons nothing is absorbed between the two.", "The transition across r²SCAN+rVV10's least direct gap, at a point near k = (0.23, 0.07, 0.61), is weak: its Kane energy 2|p|²/m is 0.17 eV, as a mean over polarisations. The first transition at that point whose mean Kane energy is 1 eV or more lies 0.85 eV higher.", "Some polarisation reaches 1 per μm at 2.14 eV, and at 2.39 eV all of them do, a spread of 0.25 eV. The first polarisation lies at 9° from a and the last at 55° from b, 79° apart.", "Up to 9 eV, the mean ε₂, smoothed by 0.1 eV, has peaks of 14 at 4.0 eV and 3.7 at 8.4 eV.", "The mean index rises by 0.4962 from 656 to 486 nm, for an Abbe number of 5.0, which doesn't count, since the crystal absorbs at or near those wavelengths.", "Sunlight (AM1.5G) offers 19.5 mA/cm² above the band gap of 1.80 eV, of which a film 500 nm thick on a mirror, with no reflection at its front, absorbs 10.7 by direct transitions. With only the radiative loss of a perfect absorber with that gap, a film's efficiency would be 14.6%. With so indirect a gap a real film also absorbs with a phonon's help, as silicon does, and could be far more efficient."]}, "run_times": {"this_property": ["HSE06 single point with band energies (12 atoms, 60 k-points, bands at 10 k-points): 24 s on 32 vCPUs (Intel Xeon).", "r²SCAN+rVV10 single point with independent-particle optics (12 atoms, 80 k-points, 149 bands, k·p interpolation between the k-points): 54 s on 16 vCPUs (Intel Xeon).", "r²SCAN+rVV10 single point with independent-particle optics (12 atoms, 80 k-points, 1 k-point for the optics, 31 empty bands): 35 s on 16 vCPUs (Intel Xeon).", "Together these used 37 vCPU-minutes."]}}